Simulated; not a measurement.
{"formula": "HgCdF6", "space_group": "R-3", "property": "effective masses", "method": {"name": "r²SCAN without spin–orbit coupling or phonons, as the bare bands' conductivity masses, averaged over each edge's carriers at 300 K", "program": "The DFT code and BoltzTraP2 26.3.1"}, "notes": ["A carrier's mass is the harmonic mean over directions.", "The distance to the next band is the least at one k-point, among the states within 0.1 eV of the edge.", "Spin–orbit coupling on its heavy atoms can change the masses markedly.", "The moments are held in their order, which a real crystal may have lost at 300 K. Another order, even of nearly the same energy, can halve or double a heavy mass.", "Values are capped at 50 mₑ. A heavier mass is only rough, and the interpolation's noise can make it far too light.", "The remaining notes are on the crystal's structure and ground state.", "r²SCAN can choose the wrong magnetic order, or give one to a crystal that really has none."], "caution": "Some of these results are doubtful; see the notes after them.", "values": {"electron_mass_mₑ": 10, "electron_masses_by_direction_mₑ": {"in the ab plane": 7.2, "along c": "over 50"}, "electron_density_of_states_mass_mₑ": 17, "effective_density_of_conduction_states_at_300_K_per_cm3": 1.7e+21, "distance_to_the_next_conduction_band_of_its_spin_eV": 0.03, "hole_mass_mₑ": 5.9, "hole_masses_by_direction_mₑ": {"in the ab plane": 6.8, "along c": 4.7}, "hole_density_of_states_mass_mₑ": 15, "effective_density_of_valence_states_at_300_K_per_cm3": 1.5e+21, "distance_to_the_next_valence_band_of_its_spin_eV": 0.0}, "structure": {"cell": {"a": 5.186, "c": 15.294}, "sites": [["Hg", "3a", 0, 0, 0], ["Cd", "3b", 0, 0, 0.5], ["F", "18f", -0.0062, 0.319, 0.0811]], "relaxed_in": "r²SCAN", "starting_structure": "a calculated one from the Alexandria database"}, "ground_state": {"method": "r²SCAN", "program": "dft", "energy_above_hull_meV_per_atom": 89, "magnetic_order": "antiferromagnetic"}, "notes_on_the_results": {"notes": ["Electrons: 7.21 mₑ in the ab plane and 120 along c, with a harmonic mean of 10.5. Their density-of-states mass, with all bands and valleys, is 16.6 mₑ. At the edge's own wavevector, the next band of its spin lies 0.19 eV higher. Among the states within 0.1 eV of the edge, that vertical distance falls to about 0.03 eV.", "Two bands of one spin meet at the valence top, to within 5 meV.", "The gap of these bands, 0.93 eV, is well under HSE06's, 2.18, so their edges may be other states than the real ones, or have other shapes.", "The magnetic cell is twice as large as the crystal's primitive cell. That folds the bands, so the next band can be the same one, brought from another wavevector.", "The remaining notes are on the crystal's structure and ground state.", "At its size, the gap in r²SCAN is typically 20 to 40% too narrow, by our tests, and can be under half the real one."], "on_the_method": {"known_error": "We have no test on magnets or on bands as narrow as its electrons' and holes', whose masses depend strongly on the functional, and whose real carriers often hop as small polarons."}}, "run_times": {"this_property": ["r²SCAN single point with band energies, 5 runs (16 atoms, 196 k-points, spin-polarised): from 12 s (bands at 34 k-points) to 89 s (bands at 320 k-points) on 16 vCPUs, summing to 2.6 min.", "BoltzTraP2, band interpolation and Boltzmann transport (16 atoms, 8 bands, 341 irreducible k-points): 7 s on 4 vCPUs (Intel Xeon).", "Together these used 42 vCPU-minutes."]}}